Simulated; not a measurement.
{"formula": "Ca3Mg7Ag4", "space_group": "C2/m", "property": "relaxed structure and formation energy", "method": {"name": "r²SCAN", "program": "dft", "known_error": "On alloys and other crystals with few anions or none in our tests, it missed measured formation enthalpies by 0.05 eV per atom and volumes by 1.5% on average. Its competing phases and elements may have used any of our builds. Put on one zero, their energies agreed within 0.13 meV per atom in nine of ten, but about one magnetic run in fifty ended in another state."}, "notes": ["A learned potential took the relaxation's first steps, and DFT finished it. No distortion of lower symmetry was looked for, except any that an order of spins or orbitals brings, so the crystal may be unstable against one.", "The hull is built from a list of measured and predicted phases of these elements, in the same method. Most of those were relaxed by a learned potential and then loosely by DFT, which in a few left the potential's cell as it was.", "In our tests the cohesive energies of 22 transition metals missed by 0.4 eV per atom on average, and a compound carries its elements' errors in proportion.", "The states at the Fermi level are averaged over about 0.1 eV.", "A label such as Ca1 counts that element's sites, in the structure's order.", "The formation energy is relative to fcc Ca, hcp Mg and fcc Ag.", "Our list of phases has no other structure of this formula, so none was compared."], "values": {"formation_energy_eV_per_atom": -0.195, "energy_above_hull_meV_per_atom": 18, "cohesive_energy_eV_per_atom": 2.32, "band_gap_eV": 0.0, "states_at_fermi_level_per_eV_per_atom": 0.47, "unenhanced_sommerfeld_coefficient_mJ_per_K2_per_mol_of_atoms": 1.12, "density_g_per_cm3": 3.6, "volume_Å3_per_atom": 23.8, "magnetic_order": "none", "dimensions_of_bonding": 3, "is_polar": false, "nearest_neighbours_Å": {"Mg–Ag": 2.78, "Ca–Ag": 3.19}, "neighbours": {"Ca1": "6 Ag (2 at 3.33 and 4 at 3.44 Å) and 10 Mg (4 at 3.72, 2 at 3.77 and 4 at 3.79 Å)", "Ca2": "4 Ag (2 at 3.19 and 2 at 3.23 Å) and 10 Mg at 3.36 to 3.63 Å", "Mg1": "2 Ag at 2.85 Å (180° apart), 6 Mg (4 at 3.20 and 2 at 3.28 Å) and 4 Ca at 3.51 Å [cuboctahedron]", "Mg2": "3 Ag (2 at 2.83 and 1 at 2.89 Å), 5 Mg (2 at 3.11, 2 at 3.26 and 1 at 3.28 Å) and 4 Ca (1 at 3.41, 2 at 3.51 and 1 at 3.77 Å)", "Mg3": "4 Ag (3 at 2.82 and 1 at 2.89 Å), 3 Mg (1 at 3.08 and 2 at 3.38 Å) and 5 Ca (2 at 3.36, 1 at 3.45 and 2 at 3.72 Å)", "Mg4": "3 Ag (1 at 2.78 and 2 at 2.83 Å), 5 Mg (1 at 3.08, 2 at 3.11 and 2 at 3.20 Å) and 4 Ca (1 at 3.43, 1 at 3.63 and 2 at 3.79 Å)", "Ag1": "6 Mg at 2.82 to 2.89 Å and 3 Ca (2 at 3.23 and 1 at 3.33 Å)", "Ag2": "5 Mg at 2.78 to 2.89 Å and 4 Ca (2 at 3.19 and 2 at 3.44 Å)"}, "lowest_mixture_of_other_formulas": [{"formula": "CaMg2Ag", "space_group": "Cmcm", "share_of_atoms": 0.571, "formation_energy_eV_per_atom": -0.213, "structure_is_from": "OQMD"}, {"formula": "Mg2Ag", "space_group": "Fd-3m", "share_of_atoms": 0.214, "formation_energy_eV_per_atom": -0.16, "structure_is_from": "Alexandria"}, {"formula": "CaMgAg", "space_group": "Pnma", "share_of_atoms": 0.214, "formation_energy_eV_per_atom": -0.267, "structure_is_from": "OQMD"}], "energy_above_that_mixture_meV_per_atom": 18}, "structure": {"cell": {"a": 16.885, "b": 4.487, "c": 10.653, "beta": 124.35}, "sites": [["Ca", "2a", 0, 0, 0], ["Ca", "4i", 0.3082, 0, 0.297], ["Mg", "2c", 0, 0, 0.5], ["Mg", "4i", 0.1652, 0, 0.4285], ["Mg", "4i", 0.3183, 0, 0.9825], ["Mg", "4i", 0.4888, 0, 0.7036], ["Ag", "4i", 0.1121, 0, 0.8237], ["Ag", "4i", 0.3364, 0, 0.7352]], "relaxed_in": "r²SCAN", "before_relaxation": {"source": "a calculated one from the Alexandria database", "space_group": "C2/m", "cell": {"a": 16.744, "b": 4.621, "c": 10.641, "beta": 124.87}, "sites": [["Ca", "2a", 0, 0, 0], ["Ca", "4i", 0.3064, 0, 0.2952], ["Mg", "2c", 0, 0, 0.5], ["Mg", "4i", 0.1635, 0, 0.4261], ["Mg", "4i", 0.3191, 0, 0.9834], ["Mg", "4i", 0.4882, 0, 0.6985], ["Ag", "4i", 0.111, 0, 0.8243], ["Ag", "4i", 0.3369, 0, 0.7353]]}}, "notes_on_the_results": {"notes": ["The relaxed crystal is itself among the listed phases, one from Alexandria.", "No moments survive from a start with parallel spins."]}, "run_times": {"relaxation_and_ground_state": ["The learned potential PET-MAD, first guess at the structure, which DFT may not use (14 atoms): 15 s on 4 vCPUs (AMD EPYC).", "r²SCAN single point, 2 runs (14 atoms): 20 s (108 k-points, light settings) and 22 s (36 k-points, spin-polarised) on 4 vCPUs (AMD EPYC).", "r²SCAN single point, 2 runs (14 atoms): 15 s (288 k-points) and 16 s (108 k-points, spin-polarised, light settings) on 16 vCPUs (AMD EPYC).", "r²SCAN relaxation, 2 runs (14 atoms): 24 s (120 k-points, 7 steps) and 31 s (288 k-points, 5 steps) on 16 vCPUs (AMD EPYC).", "r²SCAN single point with band energies (14 atoms, 135 k-points, bands at 218 k-points): 25 s on 16 vCPUs (AMD EPYC).", "Together these used 33 vCPU-minutes."]}}